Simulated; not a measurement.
{"formula": "HfTi3N4", "space_group": "Pm-3m", "property": "shifts of the vibrations at Γ with pressure", "method": {"name": "harmonic modes at Γ, from force constants by perturbation theory in r²SCAN, in cells with 2% less and more volume, with the shape and atoms relaxed", "program": "The DFT code, with our own scripts for the modes and their slopes", "known_error": "In our only test on a metal, Sb, the slope was nearly twice the measured one, while in 14 insulators without moments, half of 62 measured slopes, all under 10 cm⁻¹ per GPa, were met within 0.4."}, "notes": ["A Grüneisen parameter is −d ln ν/d ln V, and a slope is that times the frequency over the bulk modulus, both at zero pressure and 0 K.", "In our tests, two codes' Grüneisen parameters differed by up to 0.15 for lines above 170 cm⁻¹, and mostly by up to 0.4 for those from 90 to 150, and none under 90 was compared.", "The k-points can move a metal's low modes far: in our tests a denser mesh raised one by half in one metal, and made a large imaginary one real in another.", "The values leave out spin–orbit coupling."], "caution": "Some of these results are doubtful; see the notes after them.", "values": {"highest_mode_slope_cm-1_per_GPa": 3.8, "highest_mode_gruneisen_parameter": 1.73, "least_gruneisen_parameter_of_modes_from_50_cm-1": 1.13, "modes": [{"frequency_cm-1": 193, "symmetry": "T1u", "allowed_in": "infrared", "gruneisen_parameter": 1.16, "slope_cm-1_per_GPa": 0.8, "kinetic_energy_and_motion": "Ti 55%, Hf 39%"}, {"frequency_cm-1": 265, "symmetry": "T1u", "allowed_in": "infrared", "gruneisen_parameter": 1.93, "slope_cm-1_per_GPa": 1.8, "kinetic_energy_and_motion": "Ti 87%"}, {"frequency_cm-1": 268, "symmetry": "T2u", "allowed_in": "neither Raman nor infrared", "gruneisen_parameter": 1.13, "slope_cm-1_per_GPa": 1.1, "kinetic_energy_and_motion": "Ti 94%"}, {"frequency_cm-1": 466, "symmetry": "T1u", "allowed_in": "infrared", "gruneisen_parameter": 2.17, "slope_cm-1_per_GPa": 3.5, "kinetic_energy_and_motion": "N 83%, Ti 17%; stretches Ti–N"}, {"frequency_cm-1": 487, "symmetry": "T2u", "allowed_in": "neither Raman nor infrared", "gruneisen_parameter": 1.83, "slope_cm-1_per_GPa": 3.1, "kinetic_energy_and_motion": "N 94%; stretches Ti–N"}, {"frequency_cm-1": 498, "symmetry": "T1u", "allowed_in": "infrared", "gruneisen_parameter": 1.69, "slope_cm-1_per_GPa": 2.9, "kinetic_energy_and_motion": "N 97%; stretches Ti–N"}, {"frequency_cm-1": 625, "symmetry": "T1u", "allowed_in": "infrared", "gruneisen_parameter": 1.73, "slope_cm-1_per_GPa": 3.8, "kinetic_energy_and_motion": "N 96%; stretches Hf–N"}], "bulk_modulus_GPa": 286}, "structure": {"cell": {"a": 4.325}, "sites": [["Hf", "1a", 0, 0, 0], ["Ti", "3c", 0, 0.5, 0.5], ["N", "1b", 0.5, 0.5, 0.5], ["N", "3d", 0.5, 0, 0]], "relaxed_in": "r²SCAN", "starting_structure": "an ordered model of a disordered alloy, made by putting other elements into a structure from the Materials Project or the Crystallography Open Database and relaxing it with the learned potential PET-OMat"}, "ground_state": {"method": "r²SCAN", "program": "dft", "energy_above_hull_meV_per_atom": 37, "magnetic_order": "none"}, "notes_on_the_results": {"notes": ["If it's really a metal, free electrons largely hide the infrared lines.", "A separate calculation of its harmonic spectrum, by frozen waves, found no imaginary mode at its own wavevectors.", "The remaining notes are on the crystal's structure and ground state.", "Another structure of this formula, one from Alexandria in space group Cmmm, lies 6 meV per atom below the crystal."]}, "run_times": {"this_property": ["r²SCAN relaxation in a fixed cell, 3 runs (8 atoms, 1,024 k-points, 1 step): 8 to 11 s each on 4 vCPUs (AMD EPYC), summing to 27 s.", "r²SCAN DFPT Γ-point phonons with their ground state, 3 runs (8 atoms, 1,024 k-points): 2.0 to 2.6 min each on 16 vCPUs (AMD EPYC), summing to 6.9 min.", "Together these used 1.9 vCPU-hours."]}}